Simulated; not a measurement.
{"formula": "Al4SbAs3", "space_group": "P-43m", "property": "quasiparticle band gap", "method": {"name": "G₀W₀ from r²SCAN, without phonons or spin–orbit coupling, but for the values that name the coupling", "program": "dft", "known_error": "In our tests on 16 semiconductors with heavy atoms, none an oxide, G₀W₀ from r²SCAN missed the measured band gap by 0.2 eV on average without spin–orbit coupling, and by 0.13 with it."}, "notes": ["For the gap with spin–orbit coupling, each band edge is moved as the coupling moves it in r²SCAN.", "The DFT code gives the quasiparticle levels, and our own scripts extrapolate them in plane waves and k-points and interpolate them onto a denser mesh of k-points."], "structure": {"cell": {"a": 5.79}, "sites": [["Al", "4e", 0.2591, 0.2591, 0.2591], ["Sb", "1a", 0, 0, 0], ["As", "3c", 0, 0.5, 0.5]], "relaxed_in": "r²SCAN+rVV10", "starting_structure": "an ordered model of a disordered alloy, made by putting other elements into a structure from the Materials Project or the Crystallography Open Database and relaxing it with the learned potential PET-OMat"}, "values": {"band_gap_eV": 1.7, "gap_type": "direct", "valence_top_at": "Γ", "conduction_bottom_at": "Γ", "least_direct_gap_eV": 1.7, "numerical_error_eV": 0.06, "quasiparticle_weight_at_valence_top": 0.78, "quasiparticle_weight_at_conduction_bottom": 0.79, "gap_between_the_same_states_in_r²SCAN_eV": 1.1, "gap_between_the_same_states_with_bare_exchange_eV": 6.1, "band_gap_with_spin_orbit_eV": 1.57, "least_direct_gap_with_spin_orbit_eV": 1.57}, "ground_state": {"method": "r²SCAN+rVV10", "program": "dft", "energy_above_hull_meV_per_atom": 30, "band_gap_eV": 1.06, "band_gap_with_spin_orbit_eV": 0.92, "magnetic_order": "none"}, "notes_on_the_results": {"notes": ["G₀W₀ starts from r²SCAN without rVV10, whose gap on this structure is 1.10 eV.", "On 54 k-points, with the screening and the empty bands cut off at 100 eV, G₀W₀'s gap is an unconverged 1.52 eV. Extrapolating the mesh, from 32 and 54 points, changes that by +0.01 eV. Extrapolating the basis, by runs with harder PAW files and cutoffs of up to 260 eV on a coarser mesh, and by a remainder that is fitted to higher cutoffs in small cells, changes it by +0.17 eV. The numerical error is about ±0.06 eV, mostly from the basis."]}, "run_times": {"this_property": ["G₀W₀@r²SCAN quasiparticle energies with their ground state, 6 runs (8 atoms): from 9 s (2 k-points, 477 bands, 100 eV screening cutoff) to 54 s (2 k-points, 1,903 bands, 260 eV screening cutoff) on 4 vCPUs (Intel Xeon), summing to 2.9 min.", "r²SCAN+rVV10 single point with band energies (8 atoms, 54 k-points, bands at 6 k-points): 7 s on 4 vCPUs (AMD EPYC).", "r²SCAN single point, 2 runs (8 atoms): 7 s (54 k-points) and 8 s (256 k-points) on 4 vCPUs (AMD EPYC).", "r²SCAN single point with band energies, 2 runs (8 atoms, 54 k-points): 5 s (bands at 2 k-points) and 8 s (bands at 19 k-points) on 4 vCPUs (AMD EPYC).", "r²SCAN+SOC single point with band energies (8 atoms, 54 k-points, with a search for the band edges over many further k-points): 6 s on 16 vCPUs (AMD EPYC).", "Together these used 16 vCPU-minutes."]}}